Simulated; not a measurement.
{"series": "the passivants of one N vacancy (at N4, a vacancy of N) in a stack of Al₂SiO₅ on GaN(0001), by the passivant", "what_changes": "the passivant", "about": "These values are gathered from the members' own records, and the series may have further members that aren't given here. A pair of members is compared in the methods that have both. The methods disagree on it if two put it in opposite orders, each by more than any stated margin, and it's otherwise too close to tell if one is within that margin. Signs are counted likewise. A percentage is null where the mean size is within the margin. Agreement between methods doesn't show that they're right.", "quantities": [{"quantity": "the binding energy against the free atoms or radicals, in eV, with the Fermi level at mid-gap in GaN", "methods_and_checks": ["Plane-wave PAW DFT, with waves that fade out about a cutoff of 510 eV and end at 561, the one k-point (¼, ¼, ¼) and 0.01 eV of Gaussian smearing. The meta-GGA r²SCAN and the screened hybrid HSE06 each relaxed all the atoms, at a fixed lattice. The learned potential PET-MAD proposed the forms. Each defect is in its lowest held charge, and a group such as OH is whole unless a note says otherwise. A layer's band edges are calculated apart, in the same functional on a k-mesh, and lined up by the potential at its inner atoms. They are the bulk material's, and lack a thin layer's confinement, though a monolayer's are those of the lone sheet. A crystal's have r²SCAN's shift from spin–orbit coupling, which nothing else has, and a glass's lie in the tails of its bands. Against 10 measured activation energies of H₂'s reaction with dangling bonds and of the H's loss, with zero-point terms, HSE06 was 0.35 eV off on average (16% of their size). That missed our marks, but beat predicting no change between like cases. The others' mean misses were: HISS 0.36 eV (17%), r²SCAN 0.39 eV (18%). At the Si and Ge of a channel, its barriers counted from H₂ in the gas were on average 0.33 eV too low (21%), and its energies to free an H atom 0.48 eV too high (18%). Some of the measured barriers count from H₂ dissolved in the oxide, which could move that first error by 0.1 eV (6%) either way. Those are all in Si, SiGe, SiC or SiO₂, and no other material's, passivant's or step's energy was checked. r²SCAN's anharmonic X–H stretches were on average 2.6% from 12 measured ones, some of them on free surfaces. That failed our check, as it did no better between like cases than predicting no change. Against 10 measured levels of dangling bonds at Si and SiC under SiO₂, HSE06 was 0.58 eV off on average (28% of the gap). That failed our check, as it did no better between like cases than predicting no change. On Si its +1/0 levels were on average 0.31 eV too low (28%), and its 0/−1 levels 0.13 eV too high (12%). On SiC those of a C adatom over a second-layer C, which may not be the measured centre, were 2.01 eV too high (62%). On the hollow site, which was tried afterwards, its +1/0 level was 0.43 eV too low (13%), and its 0/−1 level 0.92 eV too high (28%). Against 46 measured levels of main-group defects in bulk crystals, placed in the middle of such stacks' channels, HSE06 gave a value for 43, and was 0.13 eV off on average (7% of the gap). That missed our marks, but beat predicting no change between like cases. Against 24 measured levels of transition metals placed likewise, HSE06 was 0.18 eV off on average (13% of the gap). That passed our check. Against 9 measured levels in insulators, which are less surely assigned, HSE06 gave a value for 7, and was 0.54 eV off on average (8% of the insulator's calculated gap), mostly too low. That missed our marks, but beat predicting no change between like cases. Against 36 measured valence offsets at insulators, HSE06 was 0.73 eV off on average (36% of their size), mostly too low. That missed our marks, but beat predicting no change between like cases. HSE06's isotropic hyperfine couplings were a median of 22% from 9 measured ones. That missed our marks, but beat predicting no change between like cases."], "members": [{"member": "F", "note": "At mid-gap HSE06 has the charge +1 when bare, and +2 with the passivant. Bare: In HSE06 these atoms have left their sites in the clean stack, by up to 1.8 Å: in charge +3, +2, +1 and 0, Si269. The energies and levels of such a charge include that rearrangement. With the passivant: In HSE06 these atoms have left their sites in the clean stack, by up to 2.3 Å: in charge +2, Si269; in charge 0, F276, O210 and Si269. The energies and levels of such a charge include that rearrangement. With the passivant: In charge 0 the atoms ended in different forms in HSE06 and r²SCAN, so part of their difference is one of structure.", "HSE06": 5.29, "HISS": 5.53, "r²SCAN": 5.39}, {"member": "H", "note": "At mid-gap HSE06 has the charge +1 when bare, and +2 with the passivant. In HSE06's charge +4 the passivant has left the vacancy's neighbours, and bonds only to O204. That charge's energies and levels are those of the open vacancy with the passivant beside it. In HSE06's charge +3 the passivant has left the vacancy's neighbours, and bonds only to O204. That charge's energies and levels are those of the open vacancy with the passivant beside it. In HSE06's charge +2 the passivant has left the vacancy's neighbours, and bonds only to O204. That charge's energies and levels are those of the open vacancy with the passivant beside it. In HSE06's charge +1 the passivant has left the vacancy's neighbours, and bonds only to O204. That charge's energies and levels are those of the open vacancy with the passivant beside it. Bare: In HSE06 these atoms have left their sites in the clean stack, by up to 1.8 Å: in charge +3, +2, +1 and 0, Si269. The energies and levels of such a charge include that rearrangement. With the passivant: In HSE06 these atoms have left their sites in the clean stack, by up to 1.8 Å: in charge +4, +3, +2 and +1, Si269. The energies and levels of such a charge include that rearrangement. With the passivant: In charge +1 the atoms ended in different forms in HSE06 and r²SCAN, so part of their difference is one of structure.", "HSE06": 2.91, "HISS": 2.82, "r²SCAN": 2.75}], "agreement": {"margin": 0.05, "all methods": {"on_each_member's_sign": {"agree": 2, "disagree": 0}, "on_each_pair's_order": {"agree": 1, "disagree": 0}}, "HISS against HSE06": {"on_each_member's_sign": {"agree": 2, "disagree": 0}, "on_each_pair's_order": {"agree": 1, "disagree": 0}, "mean_difference": 0.075, "mean_absolute_difference_as_percent_of_the_mean_size": 4.0, "mean_absolute_difference_in_changes_between_members_as_percent_of_their_mean_size": 13.9}, "r²SCAN against HSE06": {"on_each_member's_sign": {"agree": 2, "disagree": 0}, "on_each_pair's_order": {"agree": 1, "disagree": 0}, "mean_difference": -0.03, "mean_absolute_difference_as_percent_of_the_mean_size": 3.2, "mean_absolute_difference_in_changes_between_members_as_percent_of_their_mean_size": 10.9}}}, {"quantity": "the energy that passivation takes up, in eV, with atoms exchanged with their elements and the Fermi level at mid-gap in GaN", "methods_and_checks": ["Plane-wave PAW DFT, with waves that fade out about a cutoff of 510 eV and end at 561, the one k-point (¼, ¼, ¼) and 0.01 eV of Gaussian smearing. The meta-GGA r²SCAN and the screened hybrid HSE06 each relaxed all the atoms, at a fixed lattice. The learned potential PET-MAD proposed the forms. Each defect is in its lowest held charge, and a group such as OH is whole unless a note says otherwise. A layer's band edges are calculated apart, in the same functional on a k-mesh, and lined up by the potential at its inner atoms. They are the bulk material's, and lack a thin layer's confinement, though a monolayer's are those of the lone sheet. A crystal's have r²SCAN's shift from spin–orbit coupling, which nothing else has, and a glass's lie in the tails of its bands. Against 10 measured activation energies of H₂'s reaction with dangling bonds and of the H's loss, with zero-point terms, HSE06 was 0.35 eV off on average (16% of their size). That missed our marks, but beat predicting no change between like cases. The others' mean misses were: HISS 0.36 eV (17%), r²SCAN 0.39 eV (18%). At the Si and Ge of a channel, its barriers counted from H₂ in the gas were on average 0.33 eV too low (21%), and its energies to free an H atom 0.48 eV too high (18%). Some of the measured barriers count from H₂ dissolved in the oxide, which could move that first error by 0.1 eV (6%) either way. Those are all in Si, SiGe, SiC or SiO₂, and no other material's, passivant's or step's energy was checked. r²SCAN's anharmonic X–H stretches were on average 2.6% from 12 measured ones, some of them on free surfaces. That failed our check, as it did no better between like cases than predicting no change. Against 10 measured levels of dangling bonds at Si and SiC under SiO₂, HSE06 was 0.58 eV off on average (28% of the gap). That failed our check, as it did no better between like cases than predicting no change. On Si its +1/0 levels were on average 0.31 eV too low (28%), and its 0/−1 levels 0.13 eV too high (12%). On SiC those of a C adatom over a second-layer C, which may not be the measured centre, were 2.01 eV too high (62%). On the hollow site, which was tried afterwards, its +1/0 level was 0.43 eV too low (13%), and its 0/−1 level 0.92 eV too high (28%). Against 46 measured levels of main-group defects in bulk crystals, placed in the middle of such stacks' channels, HSE06 gave a value for 43, and was 0.13 eV off on average (7% of the gap). That missed our marks, but beat predicting no change between like cases. Against 24 measured levels of transition metals placed likewise, HSE06 was 0.18 eV off on average (13% of the gap). That passed our check. Against 9 measured levels in insulators, which are less surely assigned, HSE06 gave a value for 7, and was 0.54 eV off on average (8% of the insulator's calculated gap), mostly too low. That missed our marks, but beat predicting no change between like cases. Against 36 measured valence offsets at insulators, HSE06 was 0.73 eV off on average (36% of their size), mostly too low. That missed our marks, but beat predicting no change between like cases. HSE06's isotropic hyperfine couplings were a median of 22% from 9 measured ones. That missed our marks, but beat predicting no change between like cases."], "members": [{"member": "F", "note": "At mid-gap HSE06 has the charge +1 when bare, and +2 with the passivant. Bare: In HSE06 these atoms have left their sites in the clean stack, by up to 1.8 Å: in charge +3, +2, +1 and 0, Si269. The energies and levels of such a charge include that rearrangement. With the passivant: In HSE06 these atoms have left their sites in the clean stack, by up to 2.3 Å: in charge +2, Si269; in charge 0, F276, O210 and Si269. The energies and levels of such a charge include that rearrangement. With the passivant: In charge 0 the atoms ended in different forms in HSE06 and r²SCAN, so part of their difference is one of structure.", "HSE06": -4.51, "HISS": -4.88, "r²SCAN": -4.53}, {"member": "H", "note": "At mid-gap HSE06 has the charge +1 when bare, and +2 with the passivant. In HSE06's charge +4 the passivant has left the vacancy's neighbours, and bonds only to O204. That charge's energies and levels are those of the open vacancy with the passivant beside it. In HSE06's charge +3 the passivant has left the vacancy's neighbours, and bonds only to O204. That charge's energies and levels are those of the open vacancy with the passivant beside it. In HSE06's charge +2 the passivant has left the vacancy's neighbours, and bonds only to O204. That charge's energies and levels are those of the open vacancy with the passivant beside it. In HSE06's charge +1 the passivant has left the vacancy's neighbours, and bonds only to O204. That charge's energies and levels are those of the open vacancy with the passivant beside it. Bare: In HSE06 these atoms have left their sites in the clean stack, by up to 1.8 Å: in charge +3, +2, +1 and 0, Si269. The energies and levels of such a charge include that rearrangement. With the passivant: In HSE06 these atoms have left their sites in the clean stack, by up to 1.8 Å: in charge +4, +3, +2 and +1, Si269. The energies and levels of such a charge include that rearrangement. With the passivant: In charge +1 the atoms ended in different forms in HSE06 and r²SCAN, so part of their difference is one of structure.", "HSE06": -0.64, "HISS": -0.56, "r²SCAN": -0.41}], "agreement": {"margin": 0.05, "all methods": {"on_each_member's_sign": {"agree": 2, "disagree": 0}, "on_each_pair's_order": {"agree": 1, "disagree": 0}}, "HISS against HSE06": {"on_each_member's_sign": {"agree": 2, "disagree": 0}, "on_each_pair's_order": {"agree": 1, "disagree": 0}, "mean_difference": -0.145, "mean_absolute_difference_as_percent_of_the_mean_size": 8.7, "mean_absolute_difference_in_changes_between_members_as_percent_of_their_mean_size": 11.6}, "r²SCAN against HSE06": {"on_each_member's_sign": {"agree": 2, "disagree": 0}, "on_each_pair's_order": {"agree": 1, "disagree": 0}, "mean_difference": 0.105, "mean_absolute_difference_as_percent_of_the_mean_size": 4.9, "mean_absolute_difference_in_changes_between_members_as_percent_of_their_mean_size": 6.5}}}, {"quantity": "the level +2/+1 with the passivant, in eV over the valence edge of GaN"}, {"quantity": "the level +2/0 with the passivant, in eV over the valence edge of GaN"}, {"quantity": "the level +1/0 with the passivant, in eV over the valence edge of GaN"}]}